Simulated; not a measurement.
{"formula": "AuSbSe", "space_group": "C2/c", "property": "Mössbauer parameters", "of": {"nucleus": "197Au"}, "method": {"name": "r²SCAN+rVV10", "program": "dft", "known_error": "Those of linear gold(I) were 11 to 38% too small, and those of square-planar gold(III) up to 1.9 mm/s off, most of all where the measured one is near zero."}, "notes": ["Spin–orbit coupling is left out, which can move the gradients at and beside Au and Sb. In our tests it moved some heavy elements' by next to nothing, and Bi's in Bi₂Se₃ by over half.", "The remaining notes are on the crystal's structure and ground state.", "Without spin–orbit coupling, a narrow gap in r²SCAN+rVV10 of a compound of Sb, Te, Hg or Tl can be too wide as well as too narrow."], "caution": "The crystal's structure or ground state is in some doubt; see the notes after the results.", "structure": {"cell": {"a": 11.485, "b": 4.456, "c": 11.889, "beta": 104.67}, "sites": [["Au", "8f", 0.1322, 0.2176, 0.1316], ["Sb", "8f", 0.0358, 0.2174, 0.9016], ["Se", "8f", 0.2008, 0.1337, 0.3546]], "relaxed_in": "r²SCAN+rVV10", "starting_structure": "a guess, made by putting other elements into another crystal's structure, and relaxing or resizing it with learned potentials"}, "values": {"sites": {"Au": {"isomer_shift_mm_per_s": null, "quadrupole_splitting_mm_per_s": 2.95, "Vzz_1e21_V_per_m2": 26.8, "asymmetry": 0.47, "Vzz_axis": "at 88° to its shortest bond (to Se)"}}}, "ground_state": {"method": "r²SCAN+rVV10", "program": "dft", "energy_above_hull_meV_per_atom": 1, "magnetic_order": "none"}, "notes_on_the_results": {"notes": ["The parameters are for atoms at rest. Velocities are for the γ ray of 77.3 keV. The splitting has the sign of eQVzz, for the ground level's tabulated quadrupole moment Q of +547 mb (Stone, IAEA, INDC(NDS)-0833, 2021).", "At Au the isomer shift comes out as +2.11 mm/s.", "By Löwdin's projections in the DFT code, Au's d orbitals hold 9.59 electrons, and dxy + dx²−y² − (dxz + dyz)/2 − dz² is −0.19, with z along the axis of Vzz. These counts move charge from anions to cations, so they compare only between sites with like neighbours, and to about 0.03 electron. A positive imbalance makes Vzz more positive, but uneven p orbitals, which aren't counted, often outweigh it.", "The isomer shift is against a source in Pt, from the density at the nucleus by a straight line that is fitted to the measured shifts of 12 sites. It misses those by nearly a fifth of their range, so the shift isn't given as a value.", "The remaining notes are on the crystal's structure and ground state.", "Learned potentials relaxed some other structures of this formula and put them higher, and DFT didn't calculate them, so one may still be lower."]}, "run_times": {"this_property": ["r²SCAN+rVV10 single point with electric field gradients (12 atoms, 150 k-points): 54 s on 4 vCPUs (Intel Xeon).", "r²SCAN+rVV10 single point (12 atoms, 150 k-points): 31 s on 16 vCPUs (AMD EPYC).", "Together these used 12 vCPU-minutes."]}}